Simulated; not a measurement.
{"formula": "FeCo2Al3", "space_group": "P4/mmm", "property": "surface energy and work function", "of": {"face": "(1 0 0)", "termination": "half a plane of Al, with FeCo2 at 1.39 Å beneath it as cut"}, "method": {"name": "r²SCAN on a slab", "program": "dft", "known_error": "In our r²SCAN tests on four faces of Fe and Ni, work functions were 0.25 to 1.0 eV too low, and Fe's mean surface energy matched measurement; other magnets' are untested."}, "notes": ["The slab was started in the crystal's magnetic order, and no other was tried at the face.", "The surface stress is rough: in our test on one face of a metal, it went from 0.8 to 1.9 N/m with the mesh and the thickness.", "The moments are sizes, for each element's outermost atoms, however deep those lie. Each is within a sphere whose radius is about 0.4 of its atom's shortest bond, so a change in that bond at the face changes the value by that alone.", "The cut leaves half of one plane on each side, and a face that ends in a whole plane can have very different values.", "The slab is bare and stoichiometric. A learned potential (PET-OMat) chose its cut and starting positions, from which r²SCAN relaxed it. A reconstruction may have been missed, and no other thickness was tried.", "The remaining notes are on the crystal's structure and ground state.", "r²SCAN puts the magnetic metals Cr, Fe and Co too low in energy beside many of their compounds, so one that has been made can seem unstable, most of all where that element is among its competing phases.", "r²SCAN can give a metal moments that are too large, or that the real one lacks, and can choose the wrong order."], "caution": "Some of these results are doubtful; see the notes after them.", "structure": {"cell": {"a": 2.791, "c": 9.054}, "sites": [["Fe", "1a", 0, 0, 0], ["Co", "2g", 0, 0, 0.3398], ["Al", "1d", 0.5, 0.5, 0.5], ["Al", "2h", 0.5, 0.5, 0.179]], "relaxed_in": "r²SCAN", "starting_structure": "a calculated one from the Alexandria database", "slab": {"atoms": 48, "thickness_A": 11.2, "surface_cell": {"a": 5.58, "b": 9.05, "gamma": 90.0}}}, "values": {"surface_energy_J_per_m2": 2.88, "work_function_eV": 3.98, "tensile_surface_stress_averaged_over_directions_N_per_m": 1.8, "outer_atoms_move_out_from_slab_middle_A": {"Al": -0.12}, "moment_within_spheres_of_topmost_atoms_μB": {"Fe": 2.65, "Co": {"least": 0.76, "greatest": 1.38}}, "their_moment_within_spheres_in_the_crystal_μB": {"Fe": 2.07, "Co": 0.65}}, "ground_state": {"method": "r²SCAN", "program": "dft", "energy_above_hull_meV_per_atom": 12, "magnetic_order": "antiferromagnetic"}, "notes_on_the_results": {"notes": ["Those differ slightly, which adds to the error of any difference between the runs, and can by itself fail a check.", "The cut breaks 31.7 Co–Al (2.45 Å), 15.8 Al–Al (2.79 Å), 15.8 Fe–Al (2.55 Å), 7.9 Co–Co (2.79 Å) and 4.0 Fe–Fe (2.79 Å) bonds per nm², for the two new faces together.", "Another cut of this face gives 2.74 J/m², as the mean of its two sides."]}, "run_times": {"this_property": ["The learned potential PET-OMat, first guess at the structure, which DFT may not use (12 atoms): 13 s on 4 vCPUs (AMD EPYC).", "The learned potential PET-OMat, screening and relaxations of candidate slabs, 4 runs: from 37 s (at most 96 atoms, 1 face) to 1.9 min (at most 96 atoms, 11 faces) on 16 vCPUs, summing to 4.2 min.", "r²SCAN relaxation in a fixed cell, 3 runs (spin-polarised, cell with vacuum): from 1.9 min (72 atoms, 21 k-points, 5 steps) to 2.5 min (48 atoms, 28 k-points, 6 steps) on 16 vCPUs (AMD EPYC), summing to 6.9 min.", "r²SCAN single point, 6 runs (spin-polarised): from 18 s (12 atoms, 1,568 k-points) to 2.7 min (72 atoms, 50 k-points, cell with vacuum) on 16 vCPUs, summing to 9.4 min.", "r²SCAN relaxation in a fixed cell (24 atoms, 100 k-points, spin-polarised, cell with vacuum, 4 steps): 3.7 min on 16 vCPUs (AMD EPYC).", "r²SCAN single point (24 atoms, 196 k-points, spin-polarised, cell with vacuum): 2.8 min on 16 vCPUs (AMD EPYC).", "Together these used 7.3 vCPU-hours.", "These runs were for 4 cuts of its faces together."]}}